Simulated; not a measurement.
{"formula": "Sr3BiN", "space_group": "Pm-3m", "property": "surface energy and band edges", "of": {"face": "(2 1 0)", "termination": "half a plane of SrBi, with Sr2N at 1.16 Å beneath it as cut"}, "method": {"name": "r²SCAN+rVV10 on a slab, with HSE06 for the band edges that are marked so", "program": "dft", "known_error": "In our tests on ten faces, ionisation energies were on average 0.4 eV off in HSE06 and 0.8 in r²SCAN, and up to 1.1 and 1.7 too low (MgO), and seven faces' affinities 0.3 and 0.4 eV off on average, and up to 0.9 and 1.2; the surface energy is untested."}, "notes": ["The band edges are the crystal's own, and leave out the face's states in the gap.", "The cut leaves half of one plane on each side, and a face that ends in a whole plane can have very different values.", "The cut breaks 16.5 Sr–Bi (3.68 Å) and 5.0 Sr–N (2.60 Å) bonds per nm², for the two new faces together.", "The slab is bare and stoichiometric. A learned potential (PET-OMat) chose its cut and starting positions, from which r²SCAN+rVV10 relaxed it, with its middle held. A reconstruction may have been missed.", "The remaining notes are on the crystal's structure and ground state.", "The ground state's two gaps alone don't show whether spin–orbit coupling has inverted the bands.", "Without spin–orbit coupling, the gap in r²SCAN+rVV10 of a compound of Pb, Bi or Po can be far wider than the real one, as it is in PbTe and Bi₂Te₃.", "With spin–orbit coupling a gap in r²SCAN+rVV10 is usually too narrow, unless the bands are inverted, so it needn't be nearer the real one than the gap without."], "caution": "Some of these results are doubtful; see the notes after them.", "structure": {"cell": {"a": 5.199}, "sites": [["Sr", "3c", 0, 0.5, 0.5], ["Bi", "1a", 0, 0, 0], ["N", "1b", 0.5, 0.5, 0.5]], "relaxed_in": "r²SCAN+rVV10", "starting_structure": "a calculated one from the Materials Project", "slab": {"atoms": 90, "thickness_A": 20.9, "surface_cell": {"a": 10.4, "b": 11.62, "gamma": 90.0}}}, "values": {"surface_energy_J_per_m2": 0.97, "ionisation_energy_eV": 2.72, "electron_affinity_eV": 2.18, "ionisation_energy_hse06_eV": 2.88, "electron_affinity_hse06_eV": 1.96, "gap_at_face_eV": 0.31, "empty_surface_states_below_conduction_bottom_eV": 0.23, "tensile_surface_stress_averaged_over_directions_N_per_m": 0.3, "outer_atoms_move_out_from_slab_middle_A": {"Sr": -0.29, "Bi": -0.22}}, "ground_state": {"method": "r²SCAN+rVV10", "program": "dft", "energy_above_hull_meV_per_atom": 0, "magnetic_order": "none"}, "notes_on_the_results": {"notes": ["The values leave out spin–orbit coupling, which takes the crystal's gap from 0.54 to 0.33 eV, and can move both band edges. If it inverts the bands, the real face may have states that cross the gap.", "Another cut of this face gives 1.03 J/m², as the mean of its two sides.", "The remaining notes are on the crystal's structure and ground state.", "Learned potentials relaxed some other structures of this formula and put them higher, and DFT didn't calculate them, so one may still be lower."]}, "run_times": {"this_property": ["The learned potential PET-OMat, first guess at the structure, which DFT may not use (5 atoms): 11 s on 4 vCPUs (AMD EPYC).", "The learned potential PET-OMat, screening and relaxations of candidate slabs, 3 runs (at most 128 atoms): from 25 s (1 face) to 97 s (7 faces) on 16 vCPUs (AMD EPYC), summing to 2.7 min.", "r²SCAN+rVV10 single point, 10 runs: from 9 s (5 atoms, 252 k-points) to 65 s (30 atoms, 8 k-points, cell with vacuum) on 4 vCPUs (AMD EPYC), summing to 3.6 min.", "r²SCAN+rVV10 single point, 13 runs (cell with vacuum): from 20 s (20 atoms, 121 k-points) to 2.4 min (45 atoms, 55 k-points) on 16 vCPUs (AMD EPYC), summing to 13 min.", "r²SCAN+rVV10 relaxation in a fixed cell, 9 runs (cell with vacuum): from 20 s (20 atoms, 15 k-points, 5 steps) to 2.9 min (90 atoms, 6 k-points, 6 steps) on 16 vCPUs (AMD EPYC), summing to 11 min.", "r²SCAN+rVV10 single point with band energies, 3 runs (cell with vacuum): from 70 s (30 atoms, 24 k-points, bands at 22 k-points) to 5.1 min (90 atoms, 9 k-points, bands at 12 k-points) on 16 vCPUs (AMD EPYC), summing to 7.6 min.", "r²SCAN+rVV10 single point with band energies, 2 runs (5 atoms, bands at 1 k-point): 5 s (108 k-points) and 6 s (128 k-points) on 4 vCPUs (AMD EPYC).", "HSE06 single point (5 atoms, 108 k-points): 8 s on 16 vCPUs (AMD EPYC).", "HSE06 single point, 3 runs (cell with vacuum): from 6.8 min (20 atoms, 12 k-points) to 22 min (30 atoms, 8 k-points) on 16 vCPUs (AMD EPYC), summing to 43 min.", "HSE06 single point (60 atoms, 4 k-points, cell with vacuum): 2.3 h on 32 vCPUs (AMD EPYC).", "Together these used 95 vCPU-hours.", "These runs were for 5 cuts of its faces together."]}}